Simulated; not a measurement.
{"formula": "Fr2MnPo2", "space_group": "Ibam", "property": "magnetic ordering temperature, exchange couplings and magnons", "method": {"name": "r²SCAN linear response, with a classical Monte Carlo", "program": "The DFT code and UppASD 6.0.2"}, "notes": ["These values belong to the calculated collinear order, which may well not be the real one, and another order would have others.", "The spins are turned slightly, with all the electrons free to relax, and the energy is mapped on E = −Σ J e·e over pairs of unit vectors, so a positive J favours parallel spins.", "The Curie–Weiss temperature is much rougher than an ordering temperature, and can have the wrong sign where couplings compete.", "A coupling's neighbours are the number of such pairs that an atom of its first site has, on average.", "With the same couplings, quantum spins S would have mean-field and Curie–Weiss temperatures (S + 1)/S times as large as these classical ones.", "The values leave out spin–orbit coupling.", "The remaining notes are on the crystal's structure and ground state.", "Nearly all the compounds of Fr and Po from which the hull is built are copies of like elements' compounds, so a missing competing phase is likelier than usual.", "Without spin–orbit coupling, the gap in r²SCAN+rVV10 of a compound of Pb, Bi or Po can be far wider than the real one, as it is in PbTe and Bi₂Te₃.", "With spin–orbit coupling a gap in r²SCAN+rVV10 is usually too narrow, so it needn't be nearer the real one than the gap without.", "r²SCAN+rVV10 can choose the wrong magnetic order, or give one to a crystal that really has none."], "caution": "Some of these results are doubtful; see the notes after them.", "structure": {"cell": {"a": 8.172, "b": 15.785, "c": 7.33}, "sites": [["Fr", "8j", 0.1691, 0.3545, 0], ["Mn", "4a", 0, 0, 0.25], ["Po", "8j", 0.1816, 0.1006, 0]], "relaxed_in": "r²SCAN+rVV10", "starting_structure": "a guess, made by putting other elements into another crystal's structure, with its cell estimated from like compounds, by learned potentials and a fit to DFT's volumes"}, "values": {"neel_temperature_K": null, "mean_field_temperature_K": 275, "curie_weiss_temperature_K": -293, "model_keeps_the_order": true, "magnon_bandwidth_meV": 28, "fastest_magnon_speed_km_per_s": 16, "mean_spins_with_what_they_induce_μB": {"Mn": 4.92}, "chief_couplings": [{"pair": "Mn–Mn", "distance_Å": 3.67, "neighbours": 2, "spins": "opposed", "J_meV": -36.5}, {"pair": "Mn–Mn", "distance_Å": 7.33, "neighbours": 2, "spins": "parallel", "J_meV": -1.2}, {"pair": "Mn–Mn", "distance_Å": 8.17, "neighbours": 2, "spins": "parallel", "J_meV": 0.07}, {"pair": "Mn–Mn", "distance_Å": 9.61, "neighbours": 8, "spins": "parallel", "J_meV": -0.03}]}, "ground_state": {"method": "r²SCAN+rVV10", "program": "dft", "energy_above_hull_meV_per_atom": 0, "magnetic_order": "antiferromagnetic"}, "notes_on_the_results": {"notes": ["In this calculation it is an insulator.", "All of one atom's couplings add up to: Mn +70.9 meV. In such a sum each counts as positive where it favours this order. The model fades them out between 7 and 14 Å, and each sum is of the faded ones, though the chief couplings are given whole. In the model, parallel spins lie 73 meV per spin above this order, with the structure held.", "This order isn't quite stable in the model, but cooling it in UppASD finds nothing that is lower by a thousandth of its energy.", "In a classical Monte Carlo (UppASD) it orders at 7.1 K, against 275 K in mean field. Its couplings of over a twentieth of the strongest join the spins only into chains. The Monte Carlo's figure then rests on what little holds the order together, and on the shape of the sample that was simulated, so it isn't given as a value. Whether and where the real crystal orders would also depend on quantum fluctuations and on the anisotropy, which is left out.", "The magnons are from linear spin-wave theory without anisotropy. The long waves' speed in the slowest direction couldn't be settled.", "The response is on a k-mesh of 48 points, with a smearing of 0.05 eV.", "For Cr, Mn, Fe and Ni, r²SCAN's couplings are usually too strong (judging by Alaei et al., arXiv:2504.15764). Classical spins order too low, which partly hides that in the temperature."]}, "run_times": {"this_property": ["r²SCAN single point (10 atoms, 32 k-points, spin-polarised, light settings): 81 s on 4 vCPUs (Intel Xeon).", "r²SCAN single point with exchange couplings (10 atoms, 48 k-points, spin-polarised): 1.8 min on 16 vCPUs (Intel Xeon).", "UppASD, classical Heisenberg Monte Carlo temperature scan with the model's ground state and spin waves (2 spins and 40 couplings per cell, supercells of some thousands of spins): 5.2 min on 2 vCPUs (AMD EPYC).", "Together these used 44 vCPU-minutes."]}}